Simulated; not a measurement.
{"material": "HfO2 with Ta on 3.12% of the cation sites and N on 1.56% of the anion sites, stress-free", "wanted": "its permittivity, stiffness and piezoelectric constants", "series": ["Fluorite oxides with 1 Ta on cation sites and 1 N on anion sites, in a cell of 32 formula units, stress-free: the host changes", "HfO2 with 1 X on cation sites and 1 N on anion sites, in a cell of 32 formula units, stress-free: the element X changes", "HfO2 with n Ta on cation sites and n N on anion sites, in a cell of 32 formula units, stress-free: the number n changes"], "method": "Plane-wave PAW DFT in our DFT code, at 0 K, in a neutral periodic cell of 32 formula units, Hf31TaO63N, with a smooth cutoff centred at 570 eV (510 in HSE06). Structures were searched with the learned potential PET-MAD, and relaxed on the forces of r²SCAN+rVV10. The cations are in one fixed quasi-random arrangement. Vacancies and guest anions are on the lowest sites that a search of each stress-free phase found. The search for the tetragonal phase leans against forms in which Hf and Zr lose their eighth bond, so such a form can lie lower. The cell's edges are relaxed and its angles held, but for the monoclinic one. Values in r²SCAN, PBEsol, LDA and HSE06 are each relaxed again in that functional, on its own lattice. Gaps are between the last filled and the first empty level on four k-points that include Γ, after a search for lower electronic states. Optical permittivities and Born charges are by perturbation theory, on k-points that our DFT code refines. The ions' harmonic response, the stiffness and the Berry phases are by finite differences on the k-point (¼, ¼, ¼), and in HSE06 on those four points.", "definitions": "Permittivities are relative and at fixed strain, stiffnesses are at fixed field, and piezoelectric constants are the proper ones. All are those of one domain, with no part from moving walls, hopping defects or a change of phase. Axes 1, 2 and 3 are x, y and z, which lie along or near each cell's a, b and c. In the polar phase a is the long axis, and c points along the polarisation as counted from the fluorite structure. The tetragonal phase has a cell like the fluorite's, and its fourfold axis is that of its largest shift, which is usually a. d33f is along c, with the plane across it clamped. A mean is a third of the trace. The effective polar frequency is that at which one vibration with all the Born charges' strength would give the ions' part of the permittivity. The shifts are means along axis 3, for a field or a strain along it, and linearity is tested only there. Coordinations are Hoppe's effective ones.", "known_errors": ["Mean errors of r²SCAN+rVV10 against measurements at room temperature, with marks that were set beforehand: monoclinic and polar fluorites' static permittivity, 17% on 4 values (mark 25%); bulk yttria-stabilised zirconia's static permittivity, 21% on 4 values (mark 20%) and 44% on 1 change with doping, which misses; doped tetragonal and cubic films' static permittivity, 41% on 6 values (mark 25%), which misses; yttria-stabilised zirconia's optical permittivity, 9% on 1 value (mark 10%).", "For HfO2 and its alloys alone, the sizes were off by these amounts: static permittivity −31 to +145% (8 values).", "For ZrO2 and its alloys alone, the sizes were off by these amounts: static permittivity −11 to +27% (6 values); optical permittivity +9% (1 value).", "Laboratories differ by up to about half on these permittivities. Stiffnesses, piezoelectric constants, strained films and uncompensated vacancies weren't checked against measurements.", "Against denser k-meshes, in one or two doped cells, the semilocal permittivities, stiffnesses and e33 moved by 0.2% at most, and the shears' e by under 2%, but the one k-point splits tetragonal HfO2's two equal principal values by up to 6%.", "In 16 polar cells VASP, along our DFT code's patterns of shifts, differed on average by 2.9% in the ions' part of ε33, 3.7% in e33 and 0.6% in C33.", "In 3 doped hafnias, the standard deviation between two or three quasi-random arrangements was 0 to 2% in the monoclinic phase's mean static permittivity, 1 to 5% in the polar one's, 18 to 39% in the tetragonal one's and 7 to 43% in e33.", "In 5 doped zirconias, the standard deviation between two or three quasi-random arrangements was 0 to 1% in the monoclinic phase's mean static permittivity, 1 to 10% in the polar one's, 2 to 7% in the tetragonal one's and 3 to 32% in e33."], "doubts": ["Some of these results are doubtful; see the notes after them."], "phases": {"polar orthorhombic (Pca2₁)": {"mean_static_permittivity": {"r²SCAN+rVV10": 21.4, "r²SCAN": 22.1, "PBEsol": 22.7, "LDA": 21.5, "HSE06": 21.2}, "static_permittivity_11_22_33": {"r²SCAN+rVV10": [19.0, 23.2, 22.0], "r²SCAN": [19.4, 24.1, 22.8], "PBEsol": [20.2, 25.1, 22.9], "LDA": [19.3, 23.8, 21.4], "HSE06": [18.6, 23.0, 22.2]}, "mean_optical_permittivity": {"r²SCAN+rVV10": 4.82, "r²SCAN": 4.79, "PBEsol": 5.23, "LDA": 5.25, "HSE06": 4.49}, "e33_C_per_m2": {"r²SCAN+rVV10": -1.36, "r²SCAN": -1.25, "PBEsol": -1.29, "LDA": -1.42, "HSE06": -1.28}, "e31_C_per_m2": {"r²SCAN+rVV10": -1.69, "r²SCAN": -1.98, "PBEsol": -1.64, "LDA": -1.34, "HSE06": -2.01}, "e32_C_per_m2": {"r²SCAN+rVV10": -1.49, "r²SCAN": -1.52, "PBEsol": -1.44, "LDA": -1.38, "HSE06": -1.47}, "e15_C_per_m2": {"r²SCAN+rVV10": -0.26, "r²SCAN": -0.33, "PBEsol": -0.26, "LDA": -0.19, "HSE06": -0.34}, "e24_C_per_m2": {"r²SCAN+rVV10": 0.67, "r²SCAN": 0.66, "PBEsol": 0.71, "LDA": 0.73, "HSE06": 0.57}, "d33_pm_per_V": {"r²SCAN+rVV10": -1.9, "r²SCAN": -1.4, "PBEsol": -1.8, "LDA": -2.3, "HSE06": -1.5}, "d31_pm_per_V": {"r²SCAN+rVV10": -2.8, "r²SCAN": -4.1, "PBEsol": -2.9, "LDA": -1.7, "HSE06": -4.3}, "d32_pm_per_V": {"r²SCAN+rVV10": -1.9, "r²SCAN": -1.8, "PBEsol": -1.9, "LDA": -1.8, "HSE06": -1.6}, "d15_pm_per_V": {"r²SCAN+rVV10": -2.7, "r²SCAN": -3.5, "PBEsol": -2.8, "LDA": -1.9, "HSE06": -3.7}, "d24_pm_per_V": {"r²SCAN+rVV10": 6.7, "r²SCAN": 6.8, "PBEsol": 7.8, "LDA": 7.6, "HSE06": 5.7}, "d33f_pm_per_V": {"r²SCAN+rVV10": -3.3, "r²SCAN": -3.02, "PBEsol": -3.28, "LDA": -3.46, "HSE06": -3.05}, "C11_C22_C33_GPa": {"r²SCAN+rVV10": [411, 421, 413], "r²SCAN": [385, 419, 415], "PBEsol": [393, 401, 394], "LDA": [433, 421, 409], "HSE06": [379, 425, 420]}, "C23_C13_C12_GPa": {"r²SCAN+rVV10": [136, 120, 157], "r²SCAN": [134, 110, 145], "PBEsol": [133, 119, 152], "LDA": [142, 136, 172], "HSE06": [135, 107, 142]}, "C44_C55_C66_GPa": {"r²SCAN+rVV10": [99, 100, 142], "r²SCAN": [97, 93, 136], "PBEsol": [91, 93, 134], "LDA": [96, 102, 144], "HSE06": [100, 92, 135]}, "Hill_bulk_and_shear_moduli_GPa": {"r²SCAN+rVV10": [230, 122], "r²SCAN": [222, 118], "PBEsol": [222, 114], "LDA": [240, 121], "HSE06": [221, 119]}, "gap_eV": {"r²SCAN+rVV10": 4.08, "r²SCAN": 4.1, "PBEsol": 3.62, "LDA": 3.59, "HSE06": 5.15}, "lattice_constants_A": {"r²SCAN+rVV10": [5.23, 5.013, 5.043], "r²SCAN": [5.246, 5.025, 5.058], "PBEsol": [5.227, 5.013, 5.041], "LDA": [5.18, 4.973, 4.997], "HSE06": [5.244, 5.029, 5.06]}, "what_explains_them_in_r²SCAN+rVV10": {"volume_per_cation_site_A3": 33.05, "density_g_per_cm3": 10.576, "by_element": {"Ta": {"coordination": 6.5, "bond_A": 2.058, "bader_charge_e": 2.96, "mean_born_charge_e": 6.06, "shift_against_O_pm_per_MV_per_cm": 0.8, "shift_against_O_pm_per_percent_of_strain": -1.02}, "Hf": {"coordination": 6.8, "bond_A": 2.132, "bader_charge_e": 2.73, "mean_born_charge_e": 5.22, "shift_against_O_pm_per_MV_per_cm": 0.68, "shift_against_O_pm_per_percent_of_strain": -1.01}, "O": {"coordination": 3.4, "bond_A": 2.129, "bader_charge_e": -1.36, "mean_born_charge_e": -2.61}, "N": {"coordination": 3.6, "bond_A": 2.095, "bader_charge_e": -1.66, "mean_born_charge_e": -3.2, "shift_against_O_pm_per_MV_per_cm": 0.3, "shift_against_O_pm_per_percent_of_strain": -0.56}}, "largest_shear_stress_that_the_held_shape_leaves_GPa": 0.2, "anions'_mean_polar_shift_A": 0.285, "vacancies'_and_guest_anions'_sites": [{"what": "N", "bonded_sites": ["Hf", "Hf", "Hf", "Ta"], "nearest_dopant_A": 2.1}], "effective_polar_frequency_per_cm": 312, "ions'_part_of_the_permittivity_33": {"linear": 17.2, "between fields of ±1 MV/cm": 17.2}, "with_the_ions_clamped": {"e33_C_per_m2": 0.62, "C33_GPa": 458}, "ions'_part_of_e33_C_per_m2": {"linear": -1.98, "between strains of ±0.5%": -1.99}}}, "tetragonal (P4₂/nmc)": {"mean_static_permittivity": {"r²SCAN+rVV10": 35.4, "r²SCAN": 28.7, "PBEsol": 29.3, "LDA": 58.0, "HSE06": 26.4}, "static_permittivity's_principal_values": {"r²SCAN+rVV10": [18.3, 35.6, 52.4], "r²SCAN": [17.4, 25.8, 42.8], "PBEsol": [18.7, 27.7, 41.4], "LDA": [18.6, 77.0, 78.4], "HSE06": [17.3, 23.0, 38.7]}, "mean_optical_permittivity": {"r²SCAN+rVV10": 4.79, "r²SCAN": 4.72, "PBEsol": 5.17, "LDA": 5.3, "HSE06": 4.43}, "gap_eV": {"r²SCAN+rVV10": 4.43, "r²SCAN": 4.46, "PBEsol": 3.92, "LDA": 3.87, "HSE06": 5.55}, "lattice_constants_A": {"r²SCAN+rVV10": [5.192, 5.05, 5.066], "r²SCAN": [5.236, 5.067, 5.092], "PBEsol": [5.198, 5.052, 5.081], "LDA": [5.103, 5.003, 5.003], "HSE06": [5.233, 5.07, 5.097]}, "share_of_Hf_and_Zr_with_eight_bonds_of_those_that_vacancies_allow": {"r²SCAN+rVV10": 0.48, "r²SCAN": 0.35, "PBEsol": 0.39, "LDA": 1.0, "HSE06": 0.26}, "no_value": {"r²SCAN+rVV10": "It's unstable against some strain, so nothing that rests on its stiffness is given."}, "what_explains_them_in_r²SCAN+rVV10": {"volume_per_cation_site_A3": 33.21, "density_g_per_cm3": 10.526, "by_element": {"Ta": {"coordination": 4.8, "bond_A": 1.967, "bader_charge_e": 2.92, "mean_born_charge_e": 5.91, "shift_against_O_pm_per_MV_per_cm": 0.56}, "Hf": {"coordination": 6.5, "bond_A": 2.127, "bader_charge_e": 2.73, "mean_born_charge_e": 5.23, "shift_against_O_pm_per_MV_per_cm": 1.82}, "O": {"coordination": 3.2, "bond_A": 2.123, "bader_charge_e": -1.36, "mean_born_charge_e": -2.62}, "N": {"coordination": 3.1, "bond_A": 2.065, "bader_charge_e": -1.68, "mean_born_charge_e": -3.13, "shift_against_O_pm_per_MV_per_cm": 0.33}}, "largest_shear_stress_that_the_held_shape_leaves_GPa": 1.8, "anions'_mean_tetragonal_shift_along_a_b_c_A": [0.3, 0.01, 0.01], "vacancies'_and_guest_anions'_sites": [{"what": "N", "bonded_sites": ["Hf", "Hf", "Hf", "Ta"], "nearest_dopant_A": 2.1}], "effective_polar_frequency_per_cm": 228, "ions'_part_of_the_permittivity_33": {"linear": 37.9, "between fields of ±1 MV/cm": 41.5}}}, "monoclinic (P2₁/c)": {"mean_static_permittivity": {"r²SCAN+rVV10": 17.7, "r²SCAN": 18.0, "PBEsol": 18.6, "LDA": 17.8, "HSE06": 17.3}, "static_permittivity's_principal_values": {"r²SCAN+rVV10": [14.3, 18.6, 20.0], "r²SCAN": [14.7, 18.9, 20.4], "PBEsol": [15.1, 19.4, 21.2], "LDA": [14.4, 18.6, 20.4], "HSE06": [14.4, 18.0, 19.5]}, "mean_optical_permittivity": {"r²SCAN+rVV10": 4.66, "r²SCAN": 4.63, "PBEsol": 5.05, "LDA": 5.08, "HSE06": 4.34}, "Hill_bulk_and_shear_moduli_GPa": {"r²SCAN+rVV10": [198, 105]}, "gap_eV": {"r²SCAN+rVV10": 4.12, "r²SCAN": 4.13, "PBEsol": 3.63, "LDA": 3.59, "HSE06": 5.16}, "lattice_constants_A": {"r²SCAN+rVV10": [5.264, 5.088, 5.176], "r²SCAN": [5.296, 5.11, 5.175], "PBEsol": [5.272, 5.093, 5.171], "LDA": [5.217, 5.046, 5.136], "HSE06": [5.302, 5.122, 5.168]}, "what_explains_them_in_r²SCAN+rVV10": {"angles_deg": [90.0, 90.0, 99.3], "volume_per_cation_site_A3": 34.2, "density_g_per_cm3": 10.22, "by_element": {"Ta": {"coordination": 6.5, "bond_A": 2.058, "bader_charge_e": 2.95, "mean_born_charge_e": 5.94, "shift_against_O_pm_per_MV_per_cm": 0.62}, "Hf": {"coordination": 6.7, "bond_A": 2.126, "bader_charge_e": 2.72, "mean_born_charge_e": 5.15, "shift_against_O_pm_per_MV_per_cm": 0.5}, "O": {"coordination": 3.4, "bond_A": 2.125, "bader_charge_e": -1.36, "mean_born_charge_e": -2.58}, "N": {"coordination": 3.6, "bond_A": 2.114, "bader_charge_e": -1.68, "mean_born_charge_e": -3.16, "shift_against_O_pm_per_MV_per_cm": 0.04}}, "largest_shear_stress_that_the_held_shape_leaves_GPa": 0.2, "vacancies'_and_guest_anions'_sites": [{"what": "N", "bonded_sites": ["Hf", "Hf", "Hf", "Ta"], "nearest_dopant_A": 2.1}], "effective_polar_frequency_per_cm": 347, "ions'_part_of_the_permittivity_33": {"linear": 13.8, "between fields of ±1 MV/cm": 13.8}}}}, "changes": {"from": "HfO2, stress-free", "the polar phase's mean static permittivity": {"r²SCAN+rVV10": 0.5, "r²SCAN": 0.5, "PBEsol": 0.4, "LDA": 0.4, "HSE06": 0.4, "methods_agree_on_the_sign": "yes"}, "the polar phase's e33, in C/m²": {"r²SCAN+rVV10": 0.04, "r²SCAN": 0.02, "PBEsol": 0.05, "LDA": 0.05, "HSE06": 0.02, "methods_agree_on_the_sign": "yes"}, "the polar phase's d33 with its plane clamped, in pm/V": {"r²SCAN+rVV10": 0.12, "r²SCAN": 0.08, "PBEsol": 0.14, "LDA": 0.18, "HSE06": 0.06, "methods_agree_on_the_sign": "yes"}, "the tetragonal phase's mean static permittivity": {"r²SCAN+rVV10": -44.2, "r²SCAN": -93.4, "PBEsol": -56.1, "LDA": 1.8, "HSE06": -54.9, "methods_agree_on_the_sign": "no"}, "the monoclinic phase's mean static permittivity": {"r²SCAN+rVV10": 0.4, "r²SCAN": 0.4, "PBEsol": 0.4, "LDA": 0.3, "HSE06": 0.3, "methods_agree_on_the_sign": "yes"}}, "r²SCAN+rVV10_structure_of_the_polar_phase": {"cell_A": [[10.459, 0.0, 0.0], [0.0, 10.026, 0.0], [0.0, 0.0, 10.085]], "fractional_positions": {"Ta": "0.9891 0.9855 0.9966", "Hf": "0.9838 0.9911 0.5000; 0.0171 0.7618 0.7517; 0.0173 0.7577 0.2521; 0.9838 0.4917 0.9999; 0.9842 0.4920 0.5005; 0.0161 0.2590 0.7500; 0.0154 0.2587 0.2507; 0.7652 0.9922 0.7506; 0.7671 0.9928 0.2481; 0.7330 0.7578 0.9993; 0.7334 0.7594 0.5000; 0.7664 0.4918 0.7502; 0.7662 0.4909 0.2506; 0.7343 0.2578 0.9995; 0.7337 0.2592 0.5007; 0.4836 0.9907 0.0001; 0.4832 0.9912 0.5007; 0.5155 0.7590 0.7501; 0.5164 0.7587 0.2505; 0.4833 0.4916 0.9998; 0.4833 0.4913 0.4997; 0.5155 0.2589 0.7499; 0.5164 0.2590 0.2498; 0.2641 0.9896 0.7523; 0.2672 0.9914 0.2517; 0.2311 0.7622 0.9995; 0.2338 0.7587 0.5009; 0.2659 0.4917 0.7499; 0.2660 0.4910 0.2476; 0.2351 0.2572 0.9973; 0.2336 0.2585 0.4999", "O": "0.8651 0.8589 0.8767; 0.8823 0.8559 0.6253; 0.8668 0.8544 0.3728; 0.8899 0.8580 0.1204; 0.9328 0.5916 0.8218; 0.8158 0.5897 0.5689; 0.9338 0.5884 0.3194; 0.8163 0.5903 0.0707; 0.8667 0.3557 0.8748; 0.8827 0.3557 0.6252; 0.8676 0.3537 0.3748; 0.8836 0.3538 0.1243; 0.9343 0.0904 0.8254; 0.8168 0.0905 0.5708; 0.9343 0.0888 0.3188; 0.8169 0.0865 0.0651; 0.6166 0.8958 0.8749; 0.6326 0.8957 0.6253; 0.6173 0.8959 0.3748; 0.6348 0.8935 0.1250; 0.6841 0.6619 0.8188; 0.5655 0.6617 0.5676; 0.6839 0.6605 0.3187; 0.5653 0.6612 0.0680; 0.6170 0.3951 0.8749; 0.6326 0.3958 0.6250; 0.6172 0.3949 0.3751; 0.6336 0.3949 0.1248; 0.6840 0.1619 0.8177; 0.5660 0.1611 0.5685; 0.6852 0.1610 0.3181; 0.5668 0.1597 0.0691; 0.3687 0.8531 0.8755; 0.3821 0.8549 0.6258; 0.3679 0.8542 0.3756; 0.3823 0.8551 0.1258; 0.4351 0.5878 0.8169; 0.3161 0.5887 0.5685; 0.4341 0.5882 0.3172; 0.3150 0.5877 0.0665; 0.3668 0.3548 0.8748; 0.3827 0.3543 0.6244; 0.3665 0.3548 0.3741; 0.3837 0.3538 0.1240; 0.4335 0.0894 0.8201; 0.3152 0.0886 0.5666; 0.4347 0.0891 0.3185; 0.3153 0.0888 0.0689; 0.1328 0.8957 0.6238; 0.1177 0.8949 0.3760; 0.1305 0.8975 0.1286; 0.1840 0.6605 0.8185; 0.0662 0.6613 0.5682; 0.1849 0.6607 0.3189; 0.0677 0.6580 0.0732; 0.1161 0.3956 0.8747; 0.1326 0.3956 0.6245; 0.1163 0.3953 0.3739; 0.1331 0.3882 0.1237; 0.1860 0.1652 0.8137; 0.0648 0.1613 0.5680; 0.1834 0.1611 0.3169; 0.0631 0.1509 0.0630", "N": "0.1129 0.9002 0.8796"}}, "notes_on_the_results": {"doubts": ["In r²SCAN+rVV10, r²SCAN, PBEsol and HSE06 the tetragonal cell has distorted with the cell's own period, and only 26 to 48% of the Hf and Zr that could have eight bonds keep them. That can halve its permittivity. The other methods are in a less distorted form.", "In r²SCAN+rVV10 the tetragonal cell would deform if it were wholly free, so its permittivity is only that of a held cell. The other methods weren't tested for that.", "The methods disagree widely on the tetragonal phase's mean static permittivity: from 26.4 to 58.0.", "The tetragonal phase's atoms moved further after its cell was relaxed, which leaves a stress of 0.9 GPa in r²SCAN+rVV10."]}, "run_times": ["one phase's search with PET-MAD, and its r²SCAN+rVV10 relaxations in our DFT code, 6 runs (96 atoms): 649 to 2,579 s each on 8 vCPUs (AMD EPYC).", "r²SCAN+rVV10 relaxations and responses to fields and strains, for 3 phases, in our DFT code (96 atoms): 8,099 s on 16 vCPUs (Intel Xeon).", "the phases relaxed again in r²SCAN, in our DFT code, with steps from PET-MAD (96 atoms): 370 s on 8 vCPUs (AMD EPYC).", "r²SCAN relaxations and responses to fields and strains, for 3 phases, in our DFT code (96 atoms): 2,748 s on 16 vCPUs (AMD EPYC).", "the phases relaxed again in PBEsol, in our DFT code, with steps from PET-MAD (96 atoms): 221 s on 8 vCPUs (AMD EPYC).", "PBEsol relaxations and responses to fields and strains, for 3 phases, in our DFT code (96 atoms): 1,684 s on 16 vCPUs (AMD EPYC).", "the phases relaxed again in LDA, in our DFT code, with steps from PET-MAD (96 atoms): 327 s on 8 vCPUs (AMD EPYC).", "LDA relaxations and responses to fields and strains, for 3 phases, in our DFT code (96 atoms): 1,182 s on 16 vCPUs (AMD EPYC).", "HSE06 relaxations and responses to fields and strains, for 3 phases, in our DFT code (96 atoms): 514 s on one H200."]}